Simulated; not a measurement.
{"formula": "HfNiSb", "space_group": "P-6m2", "property": "Mössbauer parameters", "of": {"nucleus": "121Sb"}, "method": {"name": "r²SCAN", "program": "dft", "known_error": "In our tests its isomer shifts missed 16 measured ones by 0.5 mm/s on average, and its quadrupole couplings missed 83 measured ones of various elements, three of them Sb's, by 10% in the median."}, "notes": ["The parameters are for atoms at rest. Velocities are for the γ ray of 37.13 keV. The coupling is eQVzz, for the ground level's tabulated quadrupole moment Q of −543 mb (Stone, IAEA, INDC(NDS)-0833, 2021).", "The isomer shift is against InSb, from the density at the nucleus by a straight line that is fitted to the measured shifts of 16 sites. In our tests that line put InSb itself at +0.47 mm/s, and not at zero. How well it ranks similar crystals hasn't been tested.", "Spin–orbit coupling is left out, which can move the gradients at and beside Hf and Sb. In our tests it moved some heavy elements' by next to nothing, and Bi's in Bi₂Se₃ by over half."], "caution": "Some of these results are doubtful; see the notes after them.", "values": {"sites": {"Sb": {"isomer_shift_mm_per_s": 3.09, "quadrupole_coupling_mm_per_s": -0.12, "Vzz_1e21_V_per_m2": 0.27, "asymmetry": 0, "Vzz_axis": "along c"}}}, "structure": {"cell": {"a": 4.141, "c": 3.674}, "sites": [["Hf", "1a", 0, 0, 0], ["Ni", "1d", "1/3", "2/3", 0.5], ["Sb", "1f", "2/3", "1/3", 0.5]], "relaxed_in": "r²SCAN", "starting_structure": "a guess, made by putting other elements into a known structure and scaling its cell"}, "ground_state": {"method": "r²SCAN", "program": "dft", "energy_above_hull_meV_per_atom": 217, "magnetic_order": "none"}, "notes_on_the_results": {"notes": ["At Sb, a coarser mesh of k-points changes the quadrupole coupling by 0.01 mm/s.", "By Löwdin's projections, Sb's valence shell holds 1.45 s and 3.79 p electrons, of which the p orbital along the axis of Vzz holds 1.29 electrons, and the two across it 1.25 each on average. These counts move charge from anions to cations, so they compare only between sites with like neighbours, and to about 0.03 electron. In our tests an imbalance of under 0.2 electron followed the gradient poorly. In a few test crystals an s electron was worth about −19 mm/s of shift, and a p electron +1.", "The remaining notes are on the crystal's structure and ground state.", "Another structure of this formula, one from the Materials Project in space group Pnma, lies 108 meV per atom below the crystal."]}, "run_times": {"this_property": ["r²SCAN single point with electric field gradients (3 atoms, 21,870 k-points): 24 s on 16 vCPUs (AMD EPYC).", "r²SCAN single point with electric field gradients (3 atoms, 8,800 k-points): 41 s on 4 vCPUs (AMD EPYC).", "r²SCAN single point (3 atoms, 4,608 k-points): 30 s on 4 vCPUs (AMD EPYC).", "Together these used 11 vCPU-minutes."]}}